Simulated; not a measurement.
{"formula": "PdS2", "space_group": "Pbca", "property": "relaxed structure and ground state", "method": {"name": "r²SCANh", "program": "dft", "in_general": "The crystal is relaxed with density functional theory in a plane-wave PAW code, using r²SCANh, a hybrid of r²SCAN with a tenth of exact exchange, with spin. DFT starts from a learned potential's guess (PET-MAD or PET-OMat) where that lies near the starting structure, and from the starting structure too where the guess goes far. A few collinear magnetic orders are tried wherever a moment survives, and the relaxation keeps the starting symmetry unless such an order lowers it. All this is at 0 K, for perfectly ordered crystals, without zero-point energy, spin–orbit coupling, a Hubbard U or long-range dispersion forces. Here r²SCAN relaxes each crystal first and searches its magnetic orders. r²SCANh then relaxes it again on a coarser k-mesh, and its energy is corrected to the usual mesh by the change that r²SCAN shows between the two. That leaves an error of about 2 meV per atom in an insulator, and up to 20 in a metal. Where both functionals give a crystal no moments and a gap of over 0.15 eV, and r²SCAN shows that the coarser mesh displaces its structure, that is corrected in the same way."}, "structure": {"cell": {"a": 5.457, "b": 5.547, "c": 8.005}, "sites": [["Pd", "4a", 0, 0, 0], ["S", "8c", 0.1046, 0.1104, 0.4225]], "relaxed_in": "r²SCANh", "starting_structure": "a measured one from the Crystallography Open Database", "before_relaxation": {"space_group": "Pbca", "cell": {"a": 5.46, "b": 5.541, "c": 7.531}, "sites": [["Pd", "4a", 0, 0, 0], ["S", "8c", 0.107, 0.112, 0.425]]}}, "values": {"volume_Å3_per_atom": 20.19, "density_g_per_cm3": 4.68, "formation_energy_eV_per_atom": -0.385, "band_gap_eV": 1.1, "least_direct_gap_eV": 1.9, "magnetic_order": "none"}, "measured": ["Measured at an unlisted temperature: a = 5.460 Å, b = 5.541 Å and c = 7.531 Å (Grønvold and Røst, Acta Crystallographica 10, 329, 1957; COD 2310589). The relaxed volume is 6.3% larger. In the measured cell, the relaxed fractional coordinates put every atom within 0.03 Å of its measured place."], "notes_on_the_results": {"notes": ["Relaxed PdS₂: space group Pbca, 12 atoms in the primitive cell, 20.19 Å³ per atom, 4.68 g/cm³", "Neighbours: Pd has 4 S (2 at 2.32 and 2 at 2.33 Å) [PdS₄ square, angles 87 to 93°]. S has 1 S at 2.08 Å and 2 Pd at 2.32 and 2.33 Å. The shortest Pd–Pd distance is 3.89 Å.", "The strongest bonds, judged by their lengths, form layers, and the shortest contact between those is Pd–S at 3.48 Å.", "Formation energy: −0.385 eV per atom, from fcc Pd (space group Fm-3m, ferromagnetic in the lowest state that our search found in r²SCANh, unlike the real metal) and orthorhombic S₈ (space group Fddd).", "Magnetism: no moments. No lower state with moments came from a search in r²SCAN, or from a start with high spins in r²SCANh.", "r²SCAN had relaxed the crystal to 20.06 Å³ per atom.", "Band gap (r²SCANh): 1.10 eV, indirect, from Γ to a point near k = (0.41, 0.46, 0). The least direct gap is 1.90 eV, at a point near k = (0.29, 0, 0). On this structure r²SCAN's gap is 0.48 eV, and its least direct gap is 1.28 eV. Here k is in the reciprocal axes of the conventional cell."]}, "run_times": {"this_calculation": ["r²SCAN single point, 4 runs (12 atoms): from 5 s (32 k-points) to 44 s (192 k-points) on 4 vCPUs, summing to 77 s.", "r²SCAN relaxation (12 atoms, 72 k-points, 9 steps): 71 s on 4 vCPUs (AMD EPYC).", "r²SCAN relaxation (12 atoms, 150 k-points, 2 steps): 4 s on 16 vCPUs (AMD EPYC).", "r²SCANh single point, 5 runs (12 atoms): from 25 s (64 k-points) to 1.9 min (32 k-points, spin-polarised) on 16 vCPUs, summing to 4.7 min.", "PBEsol+U single point (12 atoms, 18 k-points, spin-polarised): 7 s on 4 vCPUs (AMD EPYC).", "r²SCANh relaxation (12 atoms, 32 k-points, 6 steps): 2.1 min on 16 vCPUs (AMD EPYC).", "r²SCAN single point with band energies (12 atoms, 96 k-points, bands at 117 k-points): 7 s on 16 vCPUs (AMD EPYC).", "r²SCAN single point with band energies, 3 runs (12 atoms, 96 k-points): from 7 s (bands at 10 k-points) to 8 s (bands at 18 k-points) on 4 vCPUs (AMD EPYC), summing to 22 s.", "r²SCANh single point with band energies (12 atoms, 64 k-points, bands at 3 k-points): 60 s on 16 vCPUs (AMD EPYC).", "Together these used 2.3 vCPU-hours."]}}